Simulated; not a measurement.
{"formula": "Sr2UF8", "space_group": "C2/m", "property": "electric field gradients and quadrupole couplings", "method": {"name": "r²SCAN+U (U = 1 eV on uranium)", "program": "dft", "known_error": "In our tests on 74 crystals, none a known magnet or with a U, 83 quadrupole couplings lay typically 10% from the measured ones, but small ones can be far off, and in four salts with nearly degenerate d orbitals Fe's Mössbauer splittings were mostly 1.6 to 3 times too large."}, "notes": ["The gradients are for atoms at rest. Vzz is the tensor's principal value of largest size. A coupling is the size of eQVzz/h, for the isotope's tabulated quadrupole moment Q (Stone, IAEA, INDC(NDS)-0833, 2021). A site's number counts its element's sites in the structure's order.", "Spin–orbit coupling is left out, which can move the gradients at and beside U. In our tests it moved some heavy elements' by next to nothing, and Bi's in Bi₂Se₃ by over half.", "The gradients are those of the magnetic state, whose order, uneven filling of the orbitals or slight distortion can give a site a gradient or an asymmetry that the structure's symmetry forbids. Where it makes a site's atoms differ, the largest is given. An NQR line leaves out the hyperfine field of that order, which would split it.", "The remaining notes are on the crystal's structure and ground state.", "The ground state's moments on uranium are the spins alone, without the orbital moments that spin–orbit coupling brings. The real moments on uranium, and their order, may be quite different, or they may vanish.", "In our tests on UO₂, CeO₂ and CeF₃, the gap in r²SCAN+U was about 1 to 3 eV too narrow (against the measured gaps in Chen and Kaltsoyannis, J. Phys. Chem. C 126, 11426, 2022; Lukens et al., Chemical Science, 2023; and Itoh et al., Journal of Luminescence, 2009).", "With spin–orbit coupling a gap in r²SCAN+U is usually too narrow, so it needn't be nearer the real one than the gap without.", "r²SCAN+U can choose the wrong magnetic order, or give one to a crystal that really has none."], "caution": "Some of these results are doubtful; see the notes after them.", "values": {"sites": {"Sr": {"Vzz_1e21_V_per_m2": 4.72, "asymmetry": 0.25, "Vzz_axis": "towards a neighbouring F", "isotope": "87Sr", "quadrupole_coupling_size_MHz": 34.8, "highest_NQR_line_MHz": 5.78}, "U": {"Vzz_1e21_V_per_m2": null}, "F1": {"Vzz_1e21_V_per_m2": 3.73, "asymmetry": 0.16}, "F2": {"Vzz_1e21_V_per_m2": 3.58, "asymmetry": 0.23}, "F3": {"Vzz_1e21_V_per_m2": -0.59, "asymmetry": 0.33}, "F4": {"Vzz_1e21_V_per_m2": 3.3, "asymmetry": 0.97}}}, "structure": {"cell": {"a": 14.163, "b": 4.078, "c": 5.621, "beta": 110.66}, "sites": [["Sr", "4i", 0.3185, 0, 0.3179], ["U", "2a", 0, 0, 0], ["F", "4i", 0.092, 0, 0.4059], ["F", "4i", 0.1486, 0, 0.9373], ["F", "4i", 0.2907, 0, 0.7159], ["F", "4i", 0.4778, 0, 0.1967]], "relaxed_in": "r²SCAN+U (U = 1 eV on uranium)", "starting_structure": "a calculated one from the Alexandria database"}, "ground_state": {"method": "r²SCAN+U", "program": "dft", "energy_above_hull_meV_per_atom": 16, "magnetic_order": "antiferromagnetic", "kind_of_order_is_decided_in_this_method": false}, "notes_on_the_results": {"notes": ["In 10²¹ V/m², Vzz comes out as −23.1 (asymmetry 0.03) at U. That isn't given as a value, since the f shell may be partly filled, and this calculation can't be relied on for which of its orbitals are filled.", "Where the asymmetry is near 1, Vzz's sign and axis say little.", "The remaining notes are on the crystal's structure and ground state.", "The magnetic order is undecided, since the lowest states are too close to rank with confidence.", "The gap depends on the order: in r²SCAN+U and on the same k-points, another state, with a net moment of 2.0 μB per formula unit, has a gap that is 0.13 eV narrower.", "The electrons with a U may settle in several states, and this is the lowest that a search found in this cell."]}, "run_times": {"this_property": ["r²SCAN+U single point with electric field gradients (22 atoms, 120 k-points, spin-polarised): 37 s on 16 vCPUs (Intel Xeon)."]}}